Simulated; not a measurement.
{"series": "Selective deposition: Ru(acac)₃ [tris(acetylacetonato)ruthenium] on a layer of each inhibitor on bare Cu(111)", "what_changes": "the inhibitor", "about": "These values are gathered from the members' own records, and the series may have further members that aren't given here. A pair of members is compared in the methods that have both. The methods disagree on it if two put it in opposite orders, each by more than any stated margin, and it's otherwise too close to tell if one is within that margin. Signs are counted likewise. A percentage is null where the mean size is within the margin. Agreement between methods doesn't show that they're right.", "quantities": [{"quantity": "the whole precursor's adsorption energy on the full layer, in eV", "methods_and_checks": ["Plane-wave PAW DFT on slabs in the DFT code. Learned potentials proposed the structures, r²SCAN+rVV10 converged them, and any other method is a single point on those. Energies have no zero-point terms. Each member has the fastest of its searched reactions, by transition-state theory at 250 °C and 10 Pa, so the sort can change along the series. A product can fall back until its by-product leaves, or until a further step uses it up, which is assumed to take a second. An H atom that splits off an arriving molecule on a metal is assumed not to return. The layer is one packing in a small periodic cell, on an ideal slab, and a missing molecule repeats in every cell. A real layer has a range of gaps, and boundaries and dirt, and can spread aside to make room. A co-reactant can also change it, as by hydrolysing a silane's remaining ligands. So these numbers don't say whether a real film grows. No barrier in a layer has been checked against a measurement. Forty cases on layers were searched again, from another seed and with twice the effort. In r²SCAN+rVV10, 76 bound states moved by 0.06 eV on average (5% of the binding), and three were lower by 0.2 to 0.9 eV. 126 reactions' tops moved by 0.15 eV (13% of their mean distance from the gas's level): 12 were lower by 0.2 to 1.3 eV, and 14 higher by 0.2 to 1.0. So the fastest rate at 250 °C moved over a hundredfold on 17 of 75 faces. Both searches share their potentials and their rules for sites, and can miss the same path. These are calculated steps on ideal slabs, and no forecast of whether or where a film grows, even where the methods agree. A rule that we built on such steps called 22 of 50 published cases of selective deposition rightly (44%), where always saying “no selectivity” gets 25."], "members": [{"member": "AcOH [acetic acid]", "r²SCAN+rVV10": -0.67, "rev-vdW-DF2": -0.47, "optB88-vdW": -0.84}]}, {"quantity": "the energy of the fastest reaction's top on the full layer, from the reactants, in eV"}, {"quantity": "the whole precursor's adsorption energy on the layer with one molecule missing, in eV", "methods_and_checks": ["Plane-wave PAW DFT on slabs in the DFT code. Learned potentials proposed the structures, r²SCAN+rVV10 converged them, and any other method is a single point on those. Energies have no zero-point terms. Each member has the fastest of its searched reactions, by transition-state theory at 250 °C and 10 Pa, so the sort can change along the series. A product can fall back until its by-product leaves, or until a further step uses it up, which is assumed to take a second. An H atom that splits off an arriving molecule on a metal is assumed not to return. The layer is one packing in a small periodic cell, on an ideal slab, and a missing molecule repeats in every cell. A real layer has a range of gaps, and boundaries and dirt, and can spread aside to make room. A co-reactant can also change it, as by hydrolysing a silane's remaining ligands. So these numbers don't say whether a real film grows. No barrier in a layer has been checked against a measurement. Forty cases on layers were searched again, from another seed and with twice the effort. In r²SCAN+rVV10, 76 bound states moved by 0.06 eV on average (5% of the binding), and three were lower by 0.2 to 0.9 eV. 126 reactions' tops moved by 0.15 eV (13% of their mean distance from the gas's level): 12 were lower by 0.2 to 1.3 eV, and 14 higher by 0.2 to 1.0. So the fastest rate at 250 °C moved over a hundredfold on 17 of 75 faces. Both searches share their potentials and their rules for sites, and can miss the same path. These are calculated steps on ideal slabs, and no forecast of whether or where a film grows, even where the methods agree. A rule that we built on such steps called 22 of 50 published cases of selective deposition rightly (44%), where always saying “no selectivity” gets 25."], "members": [{"member": "AcOH [acetic acid]", "r²SCAN+rVV10": -1.08, "rev-vdW-DF2": -0.87, "optB88-vdW": -1.29}]}, {"quantity": "the energy of the fastest reaction's top on the layer with one molecule missing, from the reactants, in eV"}]}